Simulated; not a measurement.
{"formula": "Ca2MgPtAl3Ge2", "space_group": "Amm2", "property": "plasma frequency and Fermi velocity", "method": {"name": "r²SCAN", "program": "The DFT code and BoltzTraP2 26.3.1", "known_error": "In our tests on 28 metals, its plasma frequencies missed the measured ones by 13% in the median and were mostly too high, most of all in the magnets Fe and FeSn, at 1.7 and 2.6 times the measured."}, "notes": ["BoltzTraP2 interpolated the bands from 207 irreducible k-points. The sums over the Fermi surface are at 300 K, without spin–orbit coupling. The plasma frequency is Drude's, unscreened. All electrons are taken to have one mean free path λ, which isn't calculated. Correlations that make electrons heavier are left out."], "structure": {"cell": {"a": 4.235, "b": 11.741, "c": 6.965}, "sites": [["Ca", "4d", 0, 0.2133, 0], ["Mg", "2a", 0, 0, 0.3794], ["Pt", "2a", 0, 0, 0.7698], ["Al", "2b", 0.5, 0, 0.0171], ["Al", "4e", 0.5, 0.1162, 0.6668], ["Ge", "4e", 0.5, 0.1586, 0.2849]], "relaxed_in": "r²SCAN", "starting_structure": "a calculated one from the Open Quantum Materials Database"}, "values": {"plasma_frequency_eV": 3.64, "rms_fermi_velocity_1e5_m_per_s": 5.9, "resistivity_times_mean_free_path_1e-16_ohm_m2": 23.6, "lowest_plasma_frequency_eV": 3.48, "highest_plasma_frequency_eV": 3.74, "resistivity_times_mean_free_path_along_best_axis_1e-16_ohm_m2": 21.9, "resistivity_times_mean_free_path_along_worst_axis_1e-16_ohm_m2": 26.0}, "ground_state": {"method": "r²SCAN", "program": "dft", "energy_above_hull_meV_per_atom": 34, "magnetic_order": "none"}, "notes_on_the_results": {"notes": ["The plasma frequency is 3.74 eV along b, 3.70 along a and 3.48 along c, with a root mean square of 3.64. On their own k-mesh, these sums have 0.28 states per eV and atom at the Fermi level.", "The resistivity times λ is 21.9 × 10⁻¹⁶ Ω m² along a, 23.2 along b and 26.0 along c, with a harmonic mean of 23.6."]}, "run_times": {"this_property": ["r²SCAN single point with band energies (9 atoms, 288 k-points, bands at 80 k-points): 30 s on 4 vCPUs (AMD EPYC).", "r²SCAN single point with band energies, 2 runs (9 atoms, 288 k-points): 13 s (bands at 207 k-points) and 15 s (bands at 320 k-points) on 16 vCPUs (AMD EPYC).", "BoltzTraP2, band interpolation and Boltzmann transport, 2 runs (9 atoms, 4 bands): 6 s (80 irreducible k-points) and 7 s (207 irreducible k-points) on 4 vCPUs (AMD EPYC).", "Together these used 10 vCPU-minutes."]}}